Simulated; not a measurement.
{"formula": "CuHg2InS4", "space_group": "Pmn2_1", "property": "Seebeck coefficient against doping and temperature", "of": {"carriers": "holes"}, "method": {"name": "Boltzmann equation at a constant relaxation time, on r²SCAN's bands with spin–orbit coupling", "program": "The DFT code and BoltzTraP2 26.3.1", "known_error": "In our tests on six undoped semimetals at 300 K, it had the wrong sign in four, and missed the measured coefficients by 9 to 177 μV/K. In later tests with the DFT code on ScAs and WSi₂, whose bands overlap by over 1 eV, it had the right signs, and missed their small coefficients by up to 7 μV/K. In our tests on 18 doped crystals with gaps under 1 eV in r²SCAN, it missed 76 measured coefficients by 24 μV/K in the median, and nine in ten by under 100. Our checks add no k-points between the lines that a note describes, so a value can occasionally be off by several times what they show, above all where many bands cross near an edge, as in a supercell."}, "notes": ["The undoped values hang on the gap, and the coefficient above all on the assumption that electrons and holes have the same relaxation time.", "Each mass is that of one parabolic band with as many holes and the same conductivity or Seebeck coefficient. Those are of the holes alone, and count the undoped crystal's own among them.", "The values without an axis are for grains of all orientations side by side.", "While one sign of carrier conducts, the coefficient depends on how the relaxation time changes with energy, and not on its length. The second set of values has scattering in proportion to the density of states, which in doped crystals missed measurements by more, nearly always falling short, and sometimes had the wrong sign.", "Doping only moves the Fermi level in the static crystal's bands, which is crude at 10²¹ per cm³. Phonon drag and polarons are left out, and whether the crystal can be so doped or so heated isn't calculated.", "The remaining notes are on the crystal's structure and ground state.", "r²SCAN puts Cu's and Ag's filled d levels too high, so such a compound's gap is typically 0.6 to 1.1 eV too narrow, and can close."], "caution": "Some of these results are doubtful; see the notes after them.", "structure": {"cell": {"a": 8.022, "b": 7.059, "c": 6.648}, "sites": [["Cu", "2a", 0, 0.1621, 0], ["Hg", "4b", 0.2488, 0.3318, 0.4942], ["In", "2a", 0, 0.8377, 0.4979], ["S", "2a", 0, 0.1577, 0.6538], ["S", "2a", 0, 0.8601, 0.1239], ["S", "4b", 0.2359, 0.3202, 0.1069]], "relaxed_in": "r²SCAN", "starting_structure": "a calculated one from the Alexandria database"}, "values": {"net_doping_per_cm3": [1e+18, 1e+19, 1e+20, 1e+21], "seebeck_coefficient_microvolt_per_K": {"300 K": [null, null, 193, 74], "600 K": [-77, -36, 214, 124], "900 K": [-80, -66, 118, 155]}, "seebeck_coefficient_with_scattering_by_density_of_states_microvolt_per_K": {"300 K": [null, null, -215, 30], "600 K": [null, null, null, null], "900 K": [null, null, null, -176]}, "seebeck_coefficient_by_axis_microvolt_per_K": {"a": {"300 K": [null, null, 193, 71], "600 K": [null, null, 208, 118], "900 K": [-78, -64, 112, 149]}, "b": {"300 K": [null, null, 188, 69], "600 K": [null, null, 209, 118], "900 K": [-76, -62, 116, 147]}, "c": {"300 K": [null, 117, 199, 81], "600 K": [-85, -42, 226, 134], "900 K": [-85, -71, 125, 166]}}, "conductivity_over_relaxation_time_1e18_per_ohm_m_s": {"300 K": [0.48, 0.37, 1.8, 16], "600 K": [1.6, 1.3, 1.9, 15], "900 K": [3.2, 2.8, 2.5, 13]}, "conductivity_over_relaxation_time_by_axis_1e18_per_ohm_m_s": {"a": {"300 K": [null, null, 1.7, 15], "600 K": [1.6, 1.3, 1.9, 14], "900 K": [3.0, 2.7, 2.4, 12]}, "b": {"300 K": [null, null, 1.9, 16], "600 K": [null, null, 2.0, 15], "900 K": [3.2, 2.9, 2.6, 13]}, "c": {"300 K": [0.42, 0.32, 1.7, 16], "600 K": [1.6, 1.3, 1.9, 15], "900 K": [3.3, 3.0, 2.6, 14]}}, "undoped_seebeck_coefficient_microvolt_per_K": {"300 K": null, "600 K": -80, "900 K": -81}, "undoped_seebeck_coefficient_with_scattering_by_density_of_states_microvolt_per_K": {"300 K": null, "600 K": null, "900 K": null}, "undoped_seebeck_coefficient_by_axis_microvolt_per_K": {"a": {"300 K": null, "600 K": null, "900 K": -79}, "b": {"300 K": null, "600 K": null, "900 K": -78}, "c": {"300 K": null, "600 K": -87, "900 K": -86}}, "undoped_conductivity_over_relaxation_time_1e18_per_ohm_m_s": {"300 K": 0.56, "600 K": 1.7, "900 K": 3.2}, "undoped_conductivity_over_relaxation_time_by_axis_1e18_per_ohm_m_s": {"a": {"300 K": null, "600 K": 1.6, "900 K": 3.1}, "b": {"300 K": null, "600 K": null, "900 K": 3.2}, "c": {"300 K": null, "600 K": 1.7, "900 K": 3.4}}, "undoped_carriers_of_each_sign_per_cm3": {"300 K": 1.2e+18, "600 K": 6e+18, "900 K": 1.6e+19}, "fermi_level_below_the_valence_band_top_eV": {"300 K": [-0.08, -0.03, 0.04, 0.17], "600 K": [-0.17, -0.13, -0.02, 0.15], "900 K": [-0.25, -0.22, -0.1, 0.11]}, "conductivity_mass_in_electron_masses": {"300 K": [1.5, 1.6, 1.6, 1.8], "600 K": [1.7, 1.7, 1.7, 1.9], "900 K": [2.0, 2.0, 2.0, 2.3]}, "seebeck_mass_in_electron_masses": {"300 K": [null, null, 2.1, 2.5], "600 K": [2.2, 2.2, 2.3, 2.4], "900 K": [2.3, 2.3, 2.3, 2.2]}, "highest_power_factor_over_relaxation_time_1e10_W_per_m_K2_s": {"300 K": null, "600 K": 23, "900 K": 30}, "doping_at_that_power_factor_per_cm3": {"300 K": null, "600 K": 8e+20, "900 K": 1e+21}, "seebeck_coefficient_at_that_power_factor_microvolt_per_K": {"300 K": null, "600 K": 141, "900 K": 155}, "with_a_coefficient_of_at_least_100_microvolt_per_K": {"highest_power_factor_over_relaxation_time_1e10_W_per_m_K2_s": {"300 K": null}, "doping_at_that_power_factor_per_cm3": {"300 K": null}, "seebeck_coefficient_at_that_power_factor_microvolt_per_K": {"300 K": null}}, "gap_of_these_bands_eV": 0.01}, "ground_state": {"method": "r²SCAN", "program": "dft", "energy_above_hull_meV_per_atom": 15, "magnetic_order": "none"}, "notes_on_the_results": {"notes": ["The undoped crystal's own electrons and holes change the coefficient by 10 μV/K or more up to 10¹⁹ per cm³ at 300 K, up to 10²⁰ at 600 K and up to 10²⁰ at 900 K, and the second set's often at heavier doping and lower temperature too. Those values, of which some even have their sign reversed, hang on the gap, and on giving electrons and holes the same relaxation time. r²SCAN usually makes a gap too narrow. HSE06 gives these bands a gap of 0.73 eV.", "The bands have next to no gap or overlap, against a gap or overlap of under 0.05 eV without spin–orbit coupling. A narrow gap or an overlap can change much with the method, and these results with it.", "Within 0.3 eV of their top, the valence bands have maxima at a point near k = (0, 0, 0.03) (2 valleys) and at Γ (one valley, 0.13 eV lower). Here k is in the reciprocal axes of the conventional cell. Valleys with a barrier of under 15 meV between them count as one. Where two bands cross, the interpolation can make the crossing look like a valley.", "The sums count the calculated bands' states within 1.2 eV of the band edges, with BoltzTraP2's limit on the Fermi function's argument (fd._FD_XMAX) set to 60. For the second set, our script finds the mean squared velocity at each energy in bins of 0.005 meV, on up to eight randomly shifted k-meshes.", "BoltzTraP2 interpolated the bands from 325 k-points that symmetry leaves distinct, and misses further points near the edges by about 3 meV. The crystal's lattice planes lie up to 8.0 Å apart, so each k-point near a band edge was put on a line of 12 across the zone, at right angles to those planes. As a check, the sums were repeated with lines of half as many, and with a Fourier series that is smoother from one line to the next, and on a coarser mesh of the interpolated bands, each time with other random shifts. That changes the given tables of Seebeck coefficients and conductivities by 5% or less, with a coefficient's size taken as at least 86 μV/K and at most 500. Any that it changes by over 5%, or doesn't give, is null, as is an axis's coefficient wherever its conductivity is. So is any mass or power factor that rests on one, or itself changes by over 10%, or whose best doping isn't settled.", "If the real crystal has a gap, even HSE06 may leave it too narrow or closed, since the structure was relaxed without one, which can move the bonds that set it.", "The highest power factor is sought among the dopings of 10¹⁷ to 10²¹ per cm³ that give the coefficient the carriers' own sign, and leave the Fermi level within 0.5 eV of the gap. At 900 K it is still rising at one of those limits."]}, "run_times": {"this_property": ["r²SCAN+SOC single point with band energies, 6 runs (16 atoms, 150 k-points): from 68 s (bands at 9 k-points) to 5.5 min (bands at 123 k-points) on 16 vCPUs, summing to 17 min.", "BoltzTraP2, band interpolation and Boltzmann transport, 4 runs (16 atoms, 18 bands): from 21 s (195 irreducible k-points) to 49 s (325 irreducible k-points) on 4 vCPUs (AMD EPYC), summing to 1.9 min.", "BoltzTraP2, band interpolation and search for valleys (16 atoms, 18 bands, 86 irreducible k-points): 5 s on 4 vCPUs (AMD EPYC).", "Together these used 4.6 vCPU-hours."]}}